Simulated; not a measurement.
{"formula": "Sr2Zn(OH)6", "space_group": "P2_1/c", "property": "lattice thermal conductivity", "of": {"temperature_K": 300}, "method": {"name": "the phonons' Boltzmann equation with three-phonon, four-phonon and isotope scattering, and wave-like tunnelling between branches, on forces from r²SCAN", "program": "The DFT code, phono3py 4.13 and FourPhonon 1.3, with our own scripts for the force constants", "known_error": "In our tests near 300 K, some in PBEsol, crystals that were too anharmonic for this method or had imaginary modes came out at 0.3 to 4 times the measured value."}, "notes": ["An element's sites are numbered in the order in which the structure lists them.", "Wavevectors q are in the reciprocal axes of the conventional cell.", "The remaining notes are on the crystal's structure and ground state.", "The gap in r²SCAN is typically 20 to 30% too narrow, by our tests."], "caution": "Some of these results are doubtful; see the notes after them.", "structure": {"cell": {"a": 5.716, "b": 6.184, "c": 9.849, "beta": 124.78}, "sites": [["Sr", "4e", 0.2812, 0.0753, 0.746], ["Zn", "2a", 0, 0, 0], ["O", "4e", 0.1415, 0.0314, 0.2473], ["O", "4e", 0.2172, 0.7191, 0.0484], ["O", "4e", 0.3878, 0.2107, 0.0556], ["H", "4e", 0.2906, 0.5755, 0.8093], ["H", "4e", 0.3029, 0.7177, 0.9874], ["H", "4e", 0.2868, 0.1818, 0.469]], "relaxed_in": "r²SCAN", "starting_structure": "a measured one from the Crystallography Open Database"}, "values": {"conductivity_W_per_m_K": null}, "ground_state": {"method": "r²SCAN", "program": "dft", "energy_above_hull_meV_per_atom": 0, "magnetic_order": "none"}, "notes_on_the_results": {"notes": ["The conductivity isn't settled, since at 300 K the calculated widths of its phonons are on average 28.8% of their frequencies, counting none as over 100%, and we trust this perturbation theory only up to 8%. Without four-phonon scattering, whose calculated rates are unsure once they are so high, the mean width would be 12.3%. The fitted force constants give no imaginary phonon.", "The solution itself came to 1.06 W/(m K), as a mean over directions. That and the figures below may be far off, and count as no values. In our tests, crystals that were too anharmonic mostly came out at 0.4 to 0.9 times their measured conductivities, but CuI at 4 times. The force constants were fitted to the forces in 70 randomly displaced supercells, with Born charges found by perturbation theory with r²SCAN.", "By direction, the solution came to 1.11 W/(m K) along a, 0.98 along b and 1.19 along c, and its principal values are 0.98, 1.01 and 1.20. The lowest lies along b.", "The heat capacity is 2.72 MJ/(m³ K). In displacements as large as classical thermal motion's, the cubic forces are 22% of the harmonic ones. The strongest bonds set that figure, which says little of a loosely held atom. Over all the modes, most of which carry little heat, the phonons' widths are on average 28.8% of their frequencies, and would be 12.3% without four-phonon scattering. Four-phonon collisions make 41% of the scattering of those that carry the heat.", "Half of the heat is carried by phonons below 67 cm⁻¹, and nine tenths below 305, in a spectrum that reaches 3677 and whose widest gap runs from 1008 to 3580. Half is carried by free paths of over 1.5 nm, in modes that hold 0.74% of the heat capacity. Half is carried by phonons that are faster than 2.3 km/s, and half by those that live longer than 0.58 ps. These medians follow whichever modes still carry the heat, so more scattering can raise them.", "By frequency, in steps of 50 cm⁻¹ from zero, the shares of the heat are 42, 25, 8, 3, 5, 7, 6 and 3%, with 2% above 400. By branch, counted from the lowest at each wavevector, the first 6 carry 14, 29, 2, 5, 10 and 4%, and the other 84 together 35%.", "These are the 8 modes with the largest shares of the heat on this mesh of 147 wavevectors, each with its number of equivalent wavevectors, its frequency, speed and lifetime, and their joint share: branch 1 at q = (1/7, 0, 0), ×2, 26 cm⁻¹, 2.6 km/s, 6.7 ps, 8.1%; branch 2 at q = (0, 1/7, 0), ×2, 26 cm⁻¹, 3.2 km/s, 5.6 ps, 7.1%; branch 2 at q = (1/7, 1/7, 0), ×4, 37 cm⁻¹, 2.9 km/s, 2.8 ps, 6.6%; branch 2 at q = (1/7, 0, −1/3), ×2, 35 cm⁻¹, 2.8 km/s, 3.6 ps, 5.6%; branch 2 at q = (1/7, 1/7, −1/3), ×4, 36 cm⁻¹, 2.4 km/s, 1.9 ps, 3.4%; branch 4 at q = (1/7, 1/7, 0), ×4, 62 cm⁻¹, 4.2 km/s, 0.58 ps, 2.9%; branch 5 at q = (1/7, 1/7, −1/3), ×4, 70 cm⁻¹, 4.2 km/s, 0.38 ps, 2.1%; branch 2 at q = (1/7, 0, 0), ×2, 29 cm⁻¹, 2.5 km/s, 1.5 ps, 1.7%. The modes nearest Γ also stand for the longer waves that the mesh misses, so their shares, and those of the lowest frequencies, depend on the mesh. The four-phonon rates are sampled at random, so the lifetime and share of a mode that is scattered mostly that way can be far off.", "It would be 34% higher without four-phonon scattering, the same with one isotope of each element, and the same by relaxation times, which treat every collision as resisting the flow. Tunnelling between modes gives 80% of it, or 0.85 W/(m K), which is left out of the shares of the heat above. Our own correction for the longest sound waves, which phono3py's mesh samples poorly, gives 3% of the conductivity. In grains of 100 nm, whose walls scatter every phonon, it is 1.05 W/(m K), or 99% as much. That includes 0.85 W/(m K) of tunnelling, which was calculated again with the walls' scattering added to the modes' widths. Of the heat in those grains, tunnelling aside, half is carried below 70 cm⁻¹ and nine tenths below 310, and the lowest three branches carry 43%. With tunnelling, the conductivity within such a grain is 1.10 W/(m K) along a, 0.97 along b and 1.18 along c. Tunnelling isn't calculated again for the mean values without four-phonon scattering and with one isotope of each element, but is held at 0.85 W/(m K).", "By the fitted force constants, the lowest optical mode at Γ is 49 cm⁻¹, with 58% of its kinetic energy on Zn, 26% on O (17% on O3) and 16% on Sr; and the lowest mode of the waves that double the cell, at q = (1/2, 0, 0), is 43 cm⁻¹, with 67% of its kinetic energy on Zn and 27% on Sr. A mode can be low because its atoms are heavy, so these shares needn't show which atom is held most loosely.", "At 300 K its phonons are strongly damped. Heat then also shifts their frequencies, which is left out, and can change the value by a third or more. The widths and the four-phonon share may be too high, and the conductivity too low, since the crystal has stiff bonds, with phonons up to 3677 cm⁻¹, and where such bonds swing, as in a molecular ion, this method can overstate four-phonon scattering. Hydrogen's zero-point motion is large, and its effect on the force constants is left out. In our test, r²SCAN gave LiH 1.5 times its measured conductivity, and NaH 3 times a pressed pellet's.", "A separate calculation of its harmonic spectrum, by frozen waves, found no imaginary mode at its own wavevectors."]}, "run_times": {"this_property": ["Drawing of randomly displaced supercells: 4 s on 4 vCPUs (AMD EPYC).", "r²SCAN single point, 74 runs: from 5 s (150 atoms, 2 k-points) to 24 s (150 atoms, 2×2×2 k-mesh) on 16 vCPUs, summing to 15 min.", "r²SCAN DFPT permittivity and Born charges with their ground state (30 atoms, 36 k-points, further k-points of its own for the field's response): 22 s on 16 vCPUs (Intel Xeon).", "phono3py and FourPhonon, phonon Boltzmann transport with three-phonon scattering and randomly sampled four-phonon processes, after a fit of force constants to given forces (30 atoms, 147 three-phonon q-points): 7.9 min on 16 vCPUs (AMD EPYC).", "Together these used 6.2 vCPU-hours."]}}